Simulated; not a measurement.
{"formula": "CuMnHfSe4", "space_group": "Imma", "property": "surface energy and work function", "of": {"face": "(0 0 1)", "terminations": ["Mn2Se4, with Cu at 1.27 Å beneath it as cut", "Cu, with Hf2Se4 at 1.42 Å beneath it as cut"]}, "method": {"name": "r²SCAN on a slab", "program": "dft", "known_error": "In our r²SCAN tests on four faces of Fe and Ni, work functions were 0.25 to 1.0 eV too low, and Fe's mean surface energy matched measurement; other magnets' are untested."}, "notes": ["The slab was started in the crystal's magnetic order, and no other was tried at the face.", "The surface stress is rough: in our test on one face of a metal, it went from 0.8 to 1.9 N/m with the mesh and the thickness.", "The moments are sizes, for each element's outermost atoms, however deep those lie. Each is within a sphere whose radius is about 0.4 of its atom's shortest bond, so a change in that bond at the face changes the value by that alone.", "The cut breaks 3.5 Cu–Se (2.38 Å), 3.5 Hf–Se (2.66 Å) and 3.5 Mn–Se (2.65 Å) bonds per nm², for the two new faces together.", "The slab's two sides differ, so its energy and stress are their means, and any pair of numbers is in the order of the terminations.", "The slab is bare and stoichiometric. A learned potential (PET-OMat) chose its cut and starting positions, from which r²SCAN relaxed it, with its middle held. A reconstruction may have been missed, and no other thickness was tried.", "The values leave out spin–orbit coupling.", "The remaining notes are on the crystal's structure and ground state.", "Without a U, r²SCAN can turn an insulating sulfide or selenide with moments into a metal, as r²SCAN did GaV₄S₈ in our tests, though most such metals had no gap in HSE06 either.", "r²SCAN can give a metal moments that are too large, or that the real one lacks, and can choose the wrong order."], "caution": "Some of these results are doubtful; see the notes after them.", "values": {"mean_surface_energy_J_per_m2": 0.43, "work_function_eV": [5.59, 5.28], "mean_tensile_surface_stress_averaged_over_directions_N_per_m": 1.1, "outer_atoms_move_out_from_slab_middle_A": [{"Se": {"least": 0.01, "greatest": 0.12}, "Mn": -0.15}, {"Cu": -2.23}], "moment_within_spheres_of_topmost_atoms_μB": [{"Mn": 3.81}, {"Mn": 4.16}], "their_moment_within_spheres_in_the_crystal_μB": [{"Mn": 4.04}, {"Mn": 4.04}]}, "structure": {"cell": {"a": 7.581, "b": 7.627, "c": 10.73}, "sites": [["Cu", "4e", 0, 0.25, 0.6181], ["Mn", "4a", 0, 0, 0], ["Hf", "4c", 0.25, 0.25, 0.25], ["Se", "8h", 0, 0.004, 0.2469], ["Se", "8i", 0.236, 0.25, 0.0023]], "relaxed_in": "r²SCAN", "starting_structure": "a calculated one, made by putting other elements into a structure from the Materials Project or the Crystallography Open Database and relaxing it with the learned potential PET-OMat", "slab": {"atoms": 28, "thickness_A": 10.7, "surface_cell": {"a": 7.58, "b": 7.63, "gamma": 90.0}}}, "ground_state": {"method": "r²SCAN", "program": "dft", "energy_above_hull_meV_per_atom": 22, "magnetic_order": "ferromagnetic"}, "notes_on_the_results": {"notes": ["Relaxing forms new Cu–Se bonds of 2.61 Å in place of severed ones.", "It moves Cu atoms by up to 2.2 Å, so the values are of a face that has rearranged, and may no longer end as it was cut."]}, "run_times": {"this_property": ["The learned potential PET-OMat, first guess at the structure, which DFT may not use (14 atoms): 11 s on 4 vCPUs (AMD EPYC).", "The learned potential PET-OMat, screening and relaxations of candidate slabs, 3 runs (at most 96 atoms): from 54 s (1 face) to 8.2 min (12 faces) on 16 vCPUs (AMD EPYC), summing to 11 min.", "r²SCAN relaxation in a fixed cell, 4 runs (spin-polarised, cell with vacuum): from 71 s (28 atoms, 25 k-points, 5 steps) to 26 min (56 atoms, 15 k-points, 9 steps) on 16 vCPUs, summing to 36 min.", "r²SCAN single point, 8 runs (spin-polarised): from 53 s (14 atoms, 832 k-points) to 10 min (56 atoms, 40 k-points, cell with vacuum) on 16 vCPUs, summing to 37 min.", "Together these used 22 vCPU-hours.", "These runs were for 4 cuts of its faces together."]}}